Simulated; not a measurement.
{"formula": "Cs4CdGe2O7", "space_group": "P-1", "property": "relaxed structure and formation energy", "method": {"name": "r²SCAN", "program": "dft", "known_error": "On oxides and halides in our tests, it missed measured formation enthalpies by 0.07 eV per atom and volumes by 1% on average. Its competing phases and elements may have used any of our builds. Put on one zero, their energies agreed within 0.13 meV per atom in nine of ten, but about one magnetic run in fifty ended in another state."}, "notes": ["A learned potential took the relaxation's first steps, and DFT finished it. No distortion of lower symmetry was looked for, except any that an order of spins or orbitals brings, so the crystal may be unstable against one.", "The hull is built from a list of measured and predicted phases of these elements, in the same method. Most of those were relaxed by a learned potential and then loosely by DFT, which in a few left the potential's cell as it was.", "A label such as Cs1 counts that element's sites, in the structure's order.", "The formation energy is relative to bcc Cs, hcp Cd, diamond Ge and O₂ molecules.", "Our list of phases has no other structure of this formula, so none was compared.", "The gap in r²SCAN is typically 20 to 30% too narrow, by our tests."], "values": {"formation_energy_eV_per_atom": -1.758, "energy_above_hull_meV_per_atom": 43, "cohesive_energy_eV_per_atom": 4.0, "band_gap_eV": 2.77, "gap_is_direct": false, "least_direct_gap_eV": 2.92, "density_g_per_cm3": 4.66, "volume_Å3_per_atom": 22.93, "magnetic_order": "none", "dimensions_of_bonding": 3, "is_polar": false, "nearest_neighbours_Å": {"Ge–O": 1.72, "Cd–O": 2.22, "Cs–O": 2.97}, "neighbours": {"Cs1": "8 O (7 at 3.07 to 3.35 and 1 at 3.79 Å) and 3 Ge (1 at 3.60, 1 at 3.65 and 1 at 3.74 Å)", "Cs2": "6 O at 2.97 to 3.37 Å", "Cd": "4 O (2 at 2.22 and 2 at 2.23 Å) [CdO₄ square, angles 76 to 104°]", "Ge": "4 O (1 at 1.72, 2 at 1.78 and 1 at 1.79 Å) [GeO₄ tetrahedron, angles 101 to 116°]", "O1": "2 Ge at 1.79 Å (180° apart) and 4 Cs (2 at 3.35 and 2 at 3.37 Å)", "O2": "1 Ge at 1.78 Å, 1 Cd at 2.22 Å (Ge–O–Cd 91°) and 3 Cs (1 at 3.10, 1 at 3.12 and 1 at 3.34 Å)", "O3": "1 Ge at 1.72 Å and 5 Cs (4 at 2.97 to 3.24 and 1 at 3.79 Å)", "O4": "1 Ge at 1.78 Å, 1 Cd at 2.23 Å (Ge–O–Cd 91°) and 4 Cs at 3.05 to 3.22 Å"}, "shortest_distances_of_other_pairs_Å": {"Cd–Ge": 2.88, "Ge–Ge": 3.58, "Cs–Cd": 3.9, "Cs–Cs": 3.9}, "lowest_mixture_of_other_formulas": [{"formula": "Cs2GeO3", "space_group": "P2_1/c", "share_of_atoms": 0.857, "formation_energy_eV_per_atom": -1.891, "structure_is_from": "the Materials Project"}, {"formula": "CdO", "space_group": "Fm-3m", "share_of_atoms": 0.143, "formation_energy_eV_per_atom": -1.257, "structure_is_from": "the Materials Project"}], "energy_above_that_mixture_meV_per_atom": 43}, "structure": {"cell": {"a": 6.786, "b": 7.431, "c": 7.61, "alpha": 112.71, "beta": 101.18, "gamma": 105.66}, "sites": [["Cs", "2i", 0.1869, 0.4265, 0.776], ["Cs", "2i", 0.4163, 0.9503, 0.7135], ["Cd", "1a", 0, 0, 0], ["Ge", "2i", 0.2857, 0.4293, 0.2777], ["O", "1h", 0.5, 0.5, 0.5], ["O", "2i", 0.037, 0.2738, 0.2801], ["O", "2i", 0.2915, 0.6553, 0.2616], ["O", "2i", 0.3238, 0.239, 0.0711]], "relaxed_in": "r²SCAN", "before_relaxation": {"source": "a calculated one from the Open Quantum Materials Database", "space_group": "P-1", "cell": {"a": 6.641, "b": 7.449, "c": 7.531, "alpha": 113.06, "beta": 101.18, "gamma": 105.84}, "sites": [["Cs", "2i", 0.1822, 0.4063, 0.7604], ["Cs", "2i", 0.4275, 0.9492, 0.7205], ["Cd", "1a", 0, 0, 0], ["Ge", "2i", 0.282, 0.437, 0.2742], ["O", "1h", 0.5, 0.5, 0.5], ["O", "2i", 0.0229, 0.2807, 0.2741], ["O", "2i", 0.2969, 0.6691, 0.2664], ["O", "2i", 0.3233, 0.2466, 0.0625]]}}, "notes_on_the_results": {"notes": ["Through its 4 O, Cd shares edges with 2 Ge. Through its 4 O, Ge shares an edge with 1 Cd, and a corner with 1 Ge (Ge–O–Ge 180°). That count leaves out Cs.", "No moments survive from a start with parallel spins.", "The band gap is indirect, from the zone-boundary point k = (0.5, 0, −0.5) to Γ. The least direct gap lies at Γ. Here k is in the reciprocal axes of the conventional cell."]}, "run_times": {"relaxation_and_ground_state": ["The learned potential PET-MAD, first guess at the structure, which DFT may not use (14 atoms): 10 s on 4 vCPUs (AMD EPYC).", "r²SCAN single point, 2 runs (14 atoms): 9 s (36 k-points, spin-polarised) and 9 s (140 k-points) on 16 vCPUs (Intel Xeon).", "r²SCAN relaxation (14 atoms, 36 k-points, 5 steps): 12 s on 16 vCPUs (Intel Xeon).", "r²SCAN single point with band energies, 2 runs (14 atoms, 36 k-points): 11 s (bands at 29 k-points) and 12 s (bands at 125 k-points) on 16 vCPUs (Intel Xeon).", "r²SCAN single point with band energies (14 atoms, 36 k-points, bands at 15 k-points): 20 s on 4 vCPUs (Intel Xeon).", "Together these used 16 vCPU-minutes."]}}